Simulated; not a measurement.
{"formula": "Ba3Fe2O7", "space_group": "I4/mmm", "property": "magnetic moments under pressure", "method": {"name": "r²SCAN+U (U = 2.5 eV on Fe), from cells of slightly less and more volume with the shape and atoms relaxed, at 0 K", "program": "dft", "known_error": "In our tests of r²SCAN on three strongly magnetic metals, the net moment's fall with pressure was within 12% of the measured one in two of them, but three times too small in YFe₂, and in 29 crystals whose d ln m/d ln V was 1 or more, another meta-GGA found no magnetic order in half, and typically differed by a factor of two in the rest."}, "notes": ["The remaining notes are on the crystal's structure and ground state.", "r²SCAN+U can choose the wrong magnetic order, or give one to a crystal that really has none."], "caution": "The crystal's structure or ground state is in some doubt; see the notes after the results.", "values": {"log_moment_slope_with_log_volume": 0.21, "hydrostatic_bulk_modulus_GPa": 115}, "structure": {"cell": {"a": 3.986, "c": 21.065}, "sites": [["Ba", "2a", 0, 0, 0], ["Ba", "4e", 0, 0, 0.1824], ["Fe", "4e", 0, 0, 0.4056], ["O", "2b", 0, 0, 0.5], ["O", "4e", 0, 0, 0.3144], ["O", "8g", 0, 0.5, 0.0944]], "relaxed_in": "r²SCAN+U (U = 2.5 eV on Fe)", "starting_structure": "a calculated one from the Alexandria database"}, "ground_state": {"method": "r²SCAN+U", "program": "dft", "energy_above_hull_meV_per_atom": 19, "magnetic_order": "ferromagnetic", "kind_of_order_is_decided_in_this_method": false}, "notes_on_the_results": {"notes": ["With 2% less and more volume (steps of 0.02 in ln V), and the shape and atoms relaxed, in the same magnetic order, the pressure changes by +2.45 and −2.15 GPa, which is a bulk modulus of 115 GPa. Each 1% of volume changes a by 0.31% and c by 0.39%.", "The integral of the spin density's size, which is 0.72 μB per atom, changes by −0.43% when squeezed and by +0.41% when stretched, so d ln m/d ln V is 0.21. The net moment doesn't change.", "The remaining notes are on the crystal's structure and ground state.", "The magnetic order is undecided, since the lowest states are too close to rank with confidence.", "The Fe ions lie on a symmetry axis and, by a rough count from the net moment, may have their d level partly filled, and no run started from a Jahn–Teller distortion that alternates from ion to ion. So r²SCAN+U could have missed a gap that needs such a distortion, or an order of the orbitals or charges.", "The crystal comes out as a metal with its U, which suits insulators: a U favours moments, and an order of charges or orbitals that would open a gap can be missed."]}, "run_times": {"this_property": ["r²SCAN+U relaxation in a fixed cell, 5 runs (12 atoms, 675 k-points, spin-polarised): from 23 s (3 steps) to 35 s (4 steps) on 16 vCPUs (AMD EPYC), summing to 2.4 min."]}}